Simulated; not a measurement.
{"formula": "Ag2CrO4", "space_group": "Fd-3m", "property": "relaxed structure and formation energy", "method": {"name": "r²SCAN", "program": "dft", "known_error": "On oxides and halides in our tests, it missed measured formation enthalpies by 0.07 eV per atom and volumes by 1% on average. Its competing phases and elements may have used any of our builds. Put on one zero, their energies agreed within 0.13 meV per atom in nine of ten, but about one magnetic run in fifty ended in another state."}, "notes": ["A learned potential took the relaxation's first steps, and DFT finished it. No distortion of lower symmetry was looked for, except any that an order of spins or orbitals brings, so the crystal may be unstable against one.", "The hull is built from a list of measured and predicted phases of these elements, in the same method. Most of those were relaxed by a learned potential and then loosely by DFT, which in a few left the potential's cell as it was.", "In our tests the cohesive energies of 22 transition metals missed by 0.4 eV per atom on average, and a compound carries its elements' errors in proportion.", "The formation energy is relative to fcc Ag, antiferromagnetic bcc Cr and O₂ molecules.", "The gap in r²SCAN is typically 20 to 30% too narrow, by our tests."], "structure": {"origin_choice": 2, "cell": {"a": 8.991}, "sites": [["Ag", "16c", 0, 0, 0], ["Cr", "8b", 0.375, 0.375, 0.375], ["O", "32e", 0.2686, 0.2686, 0.2686]], "relaxed_in": "r²SCAN", "before_relaxation": {"source": "a guess, made by putting other elements into another crystal's structure, and relaxing or resizing it with learned potentials", "space_group": "Fd-3m", "origin_choice": 2, "cell": {"a": 8.971}, "sites": [["Ag", "16c", 0, 0, 0], ["Cr", "8b", 0.375, 0.375, 0.375], ["O", "32e", 0.2677, 0.2677, 0.2677]]}}, "values": {"formation_energy_eV_per_atom": -1.172, "energy_above_hull_meV_per_atom": 0, "cohesive_energy_eV_per_atom": 4.11, "band_gap_eV": 1.49, "gap_is_direct": true, "least_direct_gap_eV": 1.49, "density_g_per_cm3": 6.06, "volume_Å3_per_atom": 12.98, "magnetic_order": "none", "dimensions_of_bonding": 3, "is_polar": false, "nearest_neighbours_Å": {"Cr–O": 1.66, "Ag–O": 2.43}, "neighbours": {"Ag": "6 O at 2.43 Å and 6 Ag at 3.18 Å [AgO₆ octahedron, angles 82 to 98°]", "Cr": "4 O at 1.66 Å [CrO₄ tetrahedron]", "O": "1 Cr at 1.66 Å and 3 Ag at 2.43 Å"}, "shortest_distances_of_other_pairs_Å": {"Ag–Cr": 3.73, "Cr–Cr": 3.89}, "lowest_mixture_of_other_formulas": [{"formula": "Ag2Cr2O7", "space_group": "P-1", "share_of_atoms": 0.786, "formation_energy_eV_per_atom": -1.38, "structure_is_from": "the Materials Project"}, {"formula": "Ag2O", "space_group": "Pn-3m", "share_of_atoms": 0.214, "formation_energy_eV_per_atom": -0.148, "structure_is_from": "the Materials Project"}], "energy_above_that_mixture_meV_per_atom": -55}, "measured": ["Measured on Ag2CrO4 (Pnma): band gap 1.8 eV.", "Measured on Ag2CrO4 (orthorhombic, Pnma): band gap 1.76 eV (powder, UV-vis diffuse reflectance).", "Measured on Ag2CrO4 (Pnma): band gap 1.8 eV (295 K, optical absorption edge).", "Measured on Ag2CrO4 (Pnma): density 5.6 g/cm³.", "Measured on Ag2CrO4 (Pnma): density 5.63 g/cm³ (298 K).", "Measured on Ag2CrO4 (Pnma): density 5.625 g/cm³ (298 K).", "Measured on Ag2CrO4 (orthorhombic, Pnma): formation enthalpy -721.3 kJ/mol (298 K).", "Measured on Ag2CrO4 (Pnma): formation enthalpy -712 kJ/mol (298 K).", "Measured on Ag2CrO4 (Pnma): formation enthalpy -1.0834 eV/atom (298 K).", "Measured on CrAg2O4 (Pnma): volume 13.99 Å³/atom (diffraction)."], "notes_on_the_results": {"notes": ["Through its 6 O, Ag shares edges with 6 Ag, and corners with 6 Cr. Through its 4 O, Cr shares corners with 12 Ag.", "Another structure of this formula, a measured one (COD 1509782) in space group Pnma, lies 2 meV per atom above the crystal, which counts as a tie, and its volume is about 6% larger.", "The relaxed crystal is itself among the listed phases, one built by analogy with a form of Ag₂MoO₄.", "No moments survive from a start with parallel spins.", "The band gap is direct, at Γ."]}, "run_times": {"relaxation_and_ground_state": ["The learned potential PET-OMat, first guess at the structure, which DFT may not use (14 atoms): 9 s on 4 vCPUs (AMD EPYC).", "r²SCAN single point, 2 runs (14 atoms): 10 s (4×4×4 k-mesh, spin-polarised) and 12 s (6×6×6 k-mesh) on 4 vCPUs (AMD EPYC).", "r²SCAN relaxation (14 atoms, 4×4×4 k-mesh, 5 steps): 12 s on 4 vCPUs (AMD EPYC).", "r²SCAN single point with band energies, 2 runs (14 atoms, 4×4×4 k-mesh): 6 s (bands at 2 k-points) and 15 s (bands at 32 k-points) on 4 vCPUs (AMD EPYC).", "Together these used 4.3 vCPU-minutes."]}}